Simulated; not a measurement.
{"molecule": "Hf(MeCp)2Me(OMe)", "what": "How methoxo(methyl)bis(methylcyclopentadienyl)hafnium ionises, takes up an electron and breaks into ions, in the gas", "formula": "C14H20HfO", "ligands": {"MeCp": "methylcyclopentadienyl", "Me": "methyl", "OMe": "methoxo"}, "about": "Each species is calculated as one molecule in vacuum, in its lowest form found. Molecules are chosen to fill series, and some have never been made.", "series": ["The ions of Hf(MeCp)ₙMe(OMe), in the gas", "Ions by the loss of Me from Hf(MeCp)ₙMe(OMe), in the gas", "Ions by the loss of OMe from Hf(MeCp)ₙMe(OMe), in the gas"], "method": {"program": "PySCF 2.15.1, with density fitting. Our own code converges most of its orbitals, by direct minimisation, moves the atoms, and does some of its sums in a faster order.", "structures": "Relaxed in ωB97X-D3(BJ) and def2-TZVP (def2-SVP on C and H past 12 atoms), with core potentials beyond Kr, and with diffuse s and p functions for an anion. Differences of its forces gave the harmonic vibrations. Hirshfeld's charges and spins rest on spherical, spin-restricted Hartree–Fock atoms in their ground configurations, with fractional fillings.", "search": "A neutral's shapes, conformers and spins were searched with the learned potential OrbMol-v2, and then with DFT. Each ion was relaxed in its likely spins, first in def2-SVP, from the neutral's structure, from forms that the potential proposed and, with up to 8 atoms, from stretched and bent ones. It's the lowest form that any start reached, even if its bonds changed. Other isomers weren't searched for, and may lie lower.", "energies": "Differences of single points on those structures, with all electrons and scalar relativity (X2C), in x2c-TZVPPall with diffuse s, p and d functions (on H, x2c-TZVPall with a diffuse s). Each electronic state is the lowest found in ωB97X-D3(BJ), and the other methods start from it. Open shells are unrestricted, and so is a singlet where that was found to lower it. The main method is ωB97M-V, whose VV10 term is added after convergence, and B2GP-PLYP is a double hybrid. Each species has the spin that is lowest in ωB97M-V, unless all three other functionals put another lower. PBE0, and r²SCAN more so, tend to spread a hole or an extra electron too widely, which makes such ions too stable. An anion counts only if it holds its electron, in ωB97M-V and at its own structure, since the energy of one that doesn't depends on the basis.", "shared_terms": "Every method's value includes the same spin–orbit shift, from two-component X2C with Boettger's screening, in a split-valence basis, with 30% exact and 70% non-collinear Slater exchange, whose spin part is scaled where a transition metal's spin would otherwise change. In tests that scaling itself lowered a state by up to 0.14 eV (2% of an ionisation energy), and which states had it isn't recorded. The shift can also miss much of a degenerate level's lowering, which matters most in small radicals of heavy metals. Adiabatic values and thresholds are for 0 K, with the same unscaled zero-point energies. Vertical ones have none. An affinity is positive where the anion lies below the neutral.", "neutrals_whose_search_was_refined_in_PBE0-D3(BJ)_in_dft": ["Hf(MeCp)2Me(OMe)", "Hf(MeCp)Me(OMe)", "MeCp", "Hf(MeCp)2(OMe)", "CH3", "Hf(MeCp)2Me", "OCH3"]}, "checks_against_measurements": ["On 24 measured vertical ionisation energies of transition metals' compounds (d⁰ and d¹⁰ halides and oxides, metallocenes and two carbonyls), ωB97M-V is off by a mean of 0.22 eV (2.3%), which passes the limit of 5% that was set beforehand, as do its trends. It had no case like this one, so this counts as unchecked.", "On 23 measured adiabatic ionisation energies of transition metals' compounds (small oxides, carbonyls, Cp compounds and three monofluorides), ωB97M-V is off by a mean of 0.22 eV (2.9%), which passes the limit of 5% that was set beforehand, as do its trends. It had no case like this one, so this counts as unchecked.", "On 36 measured adiabatic electron affinities of transition metals' compounds (mostly oxides and carbonyls, with only two halides), ωB97M-V is off by a mean of 0.20 eV (9.8%), which passes the limit of 12% that was set beforehand, as do its trends. It had no case like this one, so this counts as unchecked.", "On 14 measured vertical detachment energies (two thirds of them of metal halides' closed-shell anions), ωB97M-V is off by a mean of 0.13 eV (2.7%), but that is too few to judge. It gave no value for 1 more. Its mean signed error is -2.0%, and its largest is 0.22 eV. Its differences between related molecules are 17% off, and 5 of the 5 that are clearly not zero have the right sign. The other methods' mean errors are PBE0-D3(BJ) 11.1% on 14, r²SCAN-D4 15.0% on 14, B2GP-PLYP-D3(BJ) 5.4% on 14, CCSD(T) 1.2% on 14.", "On 16 measured thresholds of dissociative ionisation (of halomethanes, three hydrides and three carbonyls), ωB97M-V is off by a mean of 0.25 eV (2.1%), which passes the limit of 3% that was set beforehand, as do its trends. It had no case like this one, so this counts as unchecked.", "Vertical affinities and the other thresholds have no check of their own."], "check_of_the_search": "120 of these molecules, of up to 25 atoms, were drawn at random and calculated again from other starts, with twice the search. Of 63 main-group ones, 59 kept their ionisation energies and adiabatic affinity within 0.05 eV (about 0.5% of an ionisation energy), and in 1 a value changed by over 0.2 eV or only one search found the ion. Of 57 with a transition metal, 54 kept their ionisation energies and adiabatic affinity within 0.05 eV (about 0.5% of an ionisation energy), and in none a value changed by over 0.2 eV or only one search found the ion.", "check_in_a_second_code": "Psi4 1.11 repeated ωB97M-V's single points for 56 small molecules drawn at random, from its own first guess and with no search for the electronic state. Of 99 adiabatic ionisation energies and affinities, 88 agree within 0.02 eV (about 0.2% of an ionisation energy, or 1% of an affinity), and 9 differ by over 0.1 eV. In 8 of those Psi4's total energies are the higher, as they would be if it stopped in a higher state. The median difference is 0.3 meV. ", "doubts": ["Some of these results are doubtful; see the notes after them."], "ionisation": {"vertical_ionisation_energy": {"eV": {"ωB97M-V": 8.03, "PBE0-D3(BJ)": 7.68, "r²SCAN-D4": 7.48, "B2GP-PLYP-D3(BJ)": 7.92}, "agreement": "They agree on its sign, and span 0.55 eV (7% of ωB97M-V's).", "of_which_eV": {"spin–orbit": 0.0}}, "adiabatic_ionisation_energy": {"eV": {"ωB97M-V": 7.52, "PBE0-D3(BJ)": 7.37, "r²SCAN-D4": 7.32, "B2GP-PLYP-D3(BJ)": 7.43}, "agreement": "They agree on its sign, and span 0.20 eV (3% of ωB97M-V's).", "of_which_eV": {"zero-point": -0.06, "spin–orbit": -0.01}}, "the_ion's_relaxation_from_the_neutral's_structure_in_ωB97M-V_eV": -0.44, "the_orbital_that_is_emptied_in_ωB97M-V": {"percent_on": {"C 2p": 78, "O 2p": 12, "Hf 5d": 4}, "rms_radius_Å": 2.5, "without_that_electron_it_is_a": "doublet"}}, "attachment": {"adiabatic_electron_affinity": {"eV": {"ωB97M-V": -0.37, "PBE0-D3(BJ)": -0.3, "r²SCAN-D4": -0.23, "B2GP-PLYP-D3(BJ)": -0.39}, "agreement": "They agree on its sign, and span 0.16 eV (43% of ωB97M-V's).", "of_which_eV": {"zero-point": 0.14, "spin–orbit": -0.01}}, "anion's_vertical_detachment_energy": {"eV": {"ωB97M-V": 0.06, "PBE0-D3(BJ)": 0.15, "r²SCAN-D4": 0.21, "B2GP-PLYP-D3(BJ)": 0.05}, "agreement": "They leave its sign open, as one is within 0.05 eV of zero, and span 0.16 eV (267% of ωB97M-V's).", "of_which_eV": {"spin–orbit": 0.0}}, "the_extra_electron's_orbital_in_the_relaxed_anion_in_ωB97M-V": {"percent_on": {"Hf 5d": 52, "C 2p": 34, "beyond the free atoms' filled and partly filled shells": 7}, "rms_radius_Å": 2.1, "without_that_electron_it_is_a": "singlet"}, "notes": ["At the neutral's structure, Hf(MeCp)2Me(OMe)⁻ isn't bound in these calculations, so no vertical affinity is given.", "In ωB97M-V the anion lies above the neutral and a free electron, so it's at best metastable."]}, "breaking": {"a_threshold_is": "The least energy that an electron has to bring, for two parts at rest in their lowest forms. An ion can appear later than that, since no barrier or rate of breaking is calculated, and attachment happens only at the molecule's resonances, which aren't calculated either. A negative threshold means that the step gives out energy. To break a bond into neutrals or an ion pair, an electron usually has to excite the molecule first, which can take several eV more than the energy given. Only the breaks that are listed were calculated, and another, such as one within a ligand or the loss of H2 or HX, may need less.", "breaks": [{"parts": [{"species": "Hf(MeCp)Me(OMe)", "name": "methoxo(methyl)(methylcyclopentadienyl)hafnium", "spins": {"Hf(MeCp)Me(OMe)": "doublet", "Hf(MeCp)Me(OMe)⁺": "singlet", "Hf(MeCp)Me(OMe)⁻": "singlet"}, "in_ωB97M-V_eV": {"adiabatic ionisation energy": 5.69, "adiabatic electron affinity": 0.11}}, {"species": "MeCp", "name": "methylcyclopentadienyl radical", "spins": {"MeCp": "doublet", "MeCp⁺": "triplet", "MeCp⁻": "singlet"}, "in_ωB97M-V_eV": {"adiabatic ionisation energy": 8.0, "adiabatic electron affinity": 1.6}}], "thresholds": [{"bond dissociation energy at 0 K": "Hf(MeCp)2Me(OMe) → Hf(MeCp)Me(OMe) + MeCp", "eV": {"ωB97M-V": 4.14, "PBE0-D3(BJ)": 3.93, "r²SCAN-D4": 3.83, "B2GP-PLYP-D3(BJ)": 4.27}, "agreement": "They agree on its sign, and span 0.44 eV (11% of ωB97M-V's).", "of_which_eV": {"zero-point": -0.21, "spin–orbit": 0.03}}, {"dissociative ionisation": "e⁻ + Hf(MeCp)2Me(OMe) → Hf(MeCp)Me(OMe)⁺ + MeCp + 2 e⁻", "eV": {"ωB97M-V": 9.83, "PBE0-D3(BJ)": 9.63, "r²SCAN-D4": 9.6, "B2GP-PLYP-D3(BJ)": 9.95}, "agreement": "They agree on its sign, and span 0.35 eV (4% of ωB97M-V's).", "of_which_eV": {"zero-point": -0.16, "spin–orbit": 0.01}, "dissociation_energy_of_Hf(MeCp)2Me(OMe)⁺_into_these_in_ωB97M-V_eV": 2.31}, {"dissociative ionisation": "e⁻ + Hf(MeCp)2Me(OMe) → Hf(MeCp)Me(OMe) + MeCp⁺ + 2 e⁻", "eV": {"ωB97M-V": 12.14, "PBE0-D3(BJ)": 11.83, "r²SCAN-D4": 11.67, "B2GP-PLYP-D3(BJ)": 12.15}, "agreement": "They agree on its sign, and span 0.48 eV (4% of ωB97M-V's).", "of_which_eV": {"zero-point": -0.18, "spin–orbit": 0.03}, "dissociation_energy_of_Hf(MeCp)2Me(OMe)⁺_into_these_in_ωB97M-V_eV": 4.62}, {"dissociative attachment": "e⁻ + Hf(MeCp)2Me(OMe) → Hf(MeCp)Me(OMe)⁻ + MeCp", "eV": {"ωB97M-V": 4.03, "PBE0-D3(BJ)": 3.81, "r²SCAN-D4": 3.69, "B2GP-PLYP-D3(BJ)": 4.03}, "agreement": "They agree on its sign, and span 0.34 eV (8% of ωB97M-V's).", "of_which_eV": {"zero-point": -0.3, "spin–orbit": 0.02}, "dissociation_energy_of_Hf(MeCp)2Me(OMe)⁻_into_these_in_ωB97M-V_eV": 3.66}, {"dissociative attachment": "e⁻ + Hf(MeCp)2Me(OMe) → Hf(MeCp)Me(OMe) + MeCp⁻", "eV": {"ωB97M-V": 2.54, "PBE0-D3(BJ)": 2.39, "r²SCAN-D4": 2.32, "B2GP-PLYP-D3(BJ)": 2.62}, "agreement": "They agree on its sign, and span 0.30 eV (12% of ωB97M-V's).", "of_which_eV": {"zero-point": -0.23, "spin–orbit": 0.03}, "dissociation_energy_of_Hf(MeCp)2Me(OMe)⁻_into_these_in_ωB97M-V_eV": 2.17}, {"ion pair": "e⁻ + Hf(MeCp)2Me(OMe) → Hf(MeCp)Me(OMe)⁺ + MeCp⁻ + e⁻", "eV": {"ωB97M-V": 8.23, "PBE0-D3(BJ)": 8.09, "r²SCAN-D4": 8.09, "B2GP-PLYP-D3(BJ)": 8.3}, "agreement": "They agree on its sign, and span 0.21 eV (3% of ωB97M-V's).", "of_which_eV": {"zero-point": -0.18, "spin–orbit": 0.01}}]}, {"parts": [{"species": "Hf(MeCp)2(OMe)", "name": "methoxobis(methylcyclopentadienyl)hafnium", "spins": {"Hf(MeCp)2(OMe)": "doublet", "Hf(MeCp)2(OMe)⁺": "singlet", "Hf(MeCp)2(OMe)⁻": "singlet"}, "in_ωB97M-V_eV": {"adiabatic ionisation energy": 5.25, "adiabatic electron affinity": 0.01}}, {"species": "CH3", "name": "methyl radical", "spins": {"CH3": "doublet", "CH3⁺": "singlet", "CH3⁻": "singlet"}, "in_ωB97M-V_eV": {"adiabatic ionisation energy": 9.74, "adiabatic electron affinity": 0.05}}], "thresholds": [{"bond dissociation energy at 0 K": "Hf(MeCp)2Me(OMe) → Hf(MeCp)2(OMe) + CH3", "eV": {"ωB97M-V": 2.86, "PBE0-D3(BJ)": 2.69, "r²SCAN-D4": 2.57, "B2GP-PLYP-D3(BJ)": 2.81}, "agreement": "They agree on its sign, and span 0.29 eV (10% of ωB97M-V's).", "of_which_eV": {"zero-point": -0.19, "spin–orbit": 0.01}}, {"dissociative ionisation": "e⁻ + Hf(MeCp)2Me(OMe) → Hf(MeCp)2(OMe)⁺ + CH3 + 2 e⁻", "eV": {"ωB97M-V": 8.11, "PBE0-D3(BJ)": 7.97, "r²SCAN-D4": 7.93, "B2GP-PLYP-D3(BJ)": 8.03}, "agreement": "They agree on its sign, and span 0.18 eV (2% of ωB97M-V's).", "of_which_eV": {"zero-point": -0.14, "spin–orbit": 0.0}, "dissociation_energy_of_Hf(MeCp)2Me(OMe)⁺_into_these_in_ωB97M-V_eV": 0.59}, {"dissociative ionisation": "e⁻ + Hf(MeCp)2Me(OMe) → Hf(MeCp)2(OMe) + CH3⁺ + 2 e⁻", "eV": {"ωB97M-V": 12.6, "PBE0-D3(BJ)": 12.68, "r²SCAN-D4": 12.72, "B2GP-PLYP-D3(BJ)": 12.58}, "agreement": "They agree on its sign, and span 0.14 eV (1% of ωB97M-V's).", "of_which_eV": {"zero-point": -0.15, "spin–orbit": 0.01}, "dissociation_energy_of_Hf(MeCp)2Me(OMe)⁺_into_these_in_ωB97M-V_eV": 5.08}, {"dissociative attachment": "e⁻ + Hf(MeCp)2Me(OMe) → Hf(MeCp)2(OMe)⁻ + CH3", "eV": {"ωB97M-V": 2.85, "PBE0-D3(BJ)": 2.64, "r²SCAN-D4": 2.47, "B2GP-PLYP-D3(BJ)": 2.67}, "agreement": "They agree on its sign, and span 0.38 eV (13% of ωB97M-V's).", "of_which_eV": {"zero-point": -0.3, "spin–orbit": 0.0}, "dissociation_energy_of_Hf(MeCp)2Me(OMe)⁻_into_these_in_ωB97M-V_eV": 2.49}, {"dissociative attachment": "e⁻ + Hf(MeCp)2Me(OMe) → Hf(MeCp)2(OMe) + CH3⁻", "eV": {"ωB97M-V": 2.81, "PBE0-D3(BJ)": 2.76, "r²SCAN-D4": 2.7, "B2GP-PLYP-D3(BJ)": 2.86}, "agreement": "They agree on its sign, and span 0.16 eV (6% of ωB97M-V's).", "of_which_eV": {"zero-point": -0.22, "spin–orbit": 0.01}, "dissociation_energy_of_Hf(MeCp)2Me(OMe)⁻_into_these_in_ωB97M-V_eV": 2.44}, {"ion pair": "e⁻ + Hf(MeCp)2Me(OMe) → Hf(MeCp)2(OMe)⁺ + CH3⁻ + e⁻", "eV": {"ωB97M-V": 8.06, "PBE0-D3(BJ)": 8.04, "r²SCAN-D4": 8.06, "B2GP-PLYP-D3(BJ)": 8.08}, "agreement": "They agree on its sign, and span 0.04 eV (0% of ωB97M-V's).", "of_which_eV": {"zero-point": -0.17, "spin–orbit": 0.0}}]}, {"parts": [{"species": "Hf(MeCp)2Me", "name": "methylbis(methylcyclopentadienyl)hafnium", "spins": {"Hf(MeCp)2Me": "doublet", "Hf(MeCp)2Me⁺": "singlet", "Hf(MeCp)2Me⁻": "singlet"}, "in_ωB97M-V_eV": {"adiabatic ionisation energy": 5.41, "adiabatic electron affinity": 0.13}}, {"species": "OCH3", "name": "methoxy radical", "spins": {"OCH3": "doublet", "OCH3⁺": "singlet", "OCH3⁻": "singlet"}, "in_ωB97M-V_eV": {"adiabatic ionisation energy, to OCH3⁺ (rearranged)": 7.17, "adiabatic electron affinity": 1.46}, "notes": ["OCH3⁺ has 1 stretched or broken C–H bond (1.89 Å) and 1 new O–H contact at a bonding distance (0.98 Å).", "In the search's def2-SVP, the lowest form with the neutral's bonds is a triplet 3.5 eV higher, which may not be a minimum."]}], "thresholds": [{"bond dissociation energy at 0 K": "Hf(MeCp)2Me(OMe) → Hf(MeCp)2Me + OCH3", "eV": {"ωB97M-V": 4.62, "PBE0-D3(BJ)": 4.4, "r²SCAN-D4": 4.43, "B2GP-PLYP-D3(BJ)": 4.74}, "agreement": "They agree on its sign, and span 0.34 eV (7% of ωB97M-V's).", "of_which_eV": {"zero-point": -0.19, "spin–orbit": 0.02}}, {"dissociative ionisation": "e⁻ + Hf(MeCp)2Me(OMe) → Hf(MeCp)2Me⁺ + OCH3 + 2 e⁻", "eV": {"ωB97M-V": 10.03, "PBE0-D3(BJ)": 9.83, "r²SCAN-D4": 9.97, "B2GP-PLYP-D3(BJ)": 10.14}, "agreement": "They agree on its sign, and span 0.31 eV (3% of ωB97M-V's).", "of_which_eV": {"zero-point": -0.16, "spin–orbit": 0.02}, "dissociation_energy_of_Hf(MeCp)2Me(OMe)⁺_into_these_in_ωB97M-V_eV": 2.51}, {"dissociative ionisation": "e⁻ + Hf(MeCp)2Me(OMe) → Hf(MeCp)2Me + OCH3⁺ (rearranged) + 2 e⁻", "eV": {"ωB97M-V": 11.79, "PBE0-D3(BJ)": 11.76, "r²SCAN-D4": 11.87, "B2GP-PLYP-D3(BJ)": 11.91}, "agreement": "They agree on its sign, and span 0.15 eV (1% of ωB97M-V's).", "of_which_eV": {"zero-point": -0.08, "spin–orbit": 0.02}, "dissociation_energy_of_Hf(MeCp)2Me(OMe)⁺_into_these_in_ωB97M-V_eV": 4.27}, {"dissociative attachment": "e⁻ + Hf(MeCp)2Me(OMe) → Hf(MeCp)2Me⁻ + OCH3", "eV": {"ωB97M-V": 4.49, "PBE0-D3(BJ)": 4.25, "r²SCAN-D4": 4.23, "B2GP-PLYP-D3(BJ)": 4.48}, "agreement": "They agree on its sign, and span 0.26 eV (6% of ωB97M-V's).", "of_which_eV": {"zero-point": -0.31, "spin–orbit": 0.01}, "dissociation_energy_of_Hf(MeCp)2Me(OMe)⁻_into_these_in_ωB97M-V_eV": 4.13}, {"dissociative attachment": "e⁻ + Hf(MeCp)2Me(OMe) → Hf(MeCp)2Me + OCH3⁻", "eV": {"ωB97M-V": 3.16, "PBE0-D3(BJ)": 3.02, "r²SCAN-D4": 3.04, "B2GP-PLYP-D3(BJ)": 3.24}, "agreement": "They agree on its sign, and span 0.22 eV (7% of ωB97M-V's).", "of_which_eV": {"zero-point": -0.22, "spin–orbit": 0.02}, "dissociation_energy_of_Hf(MeCp)2Me(OMe)⁻_into_these_in_ωB97M-V_eV": 2.79}, {"ion pair": "e⁻ + Hf(MeCp)2Me(OMe) → Hf(MeCp)2Me⁺ + OCH3⁻ + e⁻", "eV": {"ωB97M-V": 8.57, "PBE0-D3(BJ)": 8.45, "r²SCAN-D4": 8.58, "B2GP-PLYP-D3(BJ)": 8.64}, "agreement": "They agree on its sign, and span 0.19 eV (2% of ωB97M-V's).", "of_which_eV": {"zero-point": -0.19, "spin–orbit": 0.02}}]}], "notes": ["In ωB97M-V the lowest dissociative ionisation here is e⁻ + Hf(MeCp)2Me(OMe) → Hf(MeCp)2(OMe)⁺ + CH3 + 2 e⁻, at 8.11 eV. It's the lowest in the other methods too.", "In ωB97M-V the lowest dissociative attachment here is e⁻ + Hf(MeCp)2Me(OMe) → Hf(MeCp)Me(OMe) + MeCp⁻, at 2.54 eV. It's the lowest in the other methods too."]}, "structures": [{"species": "Hf(MeCp)2Me(OMe)", "spin": "singlet", "in_ωB97X-D3(BJ)": {"parts": [{"part": "Hf", "count": 1, "Hirshfeld_charge_e": 0.56}, {"part": "MeCp", "count": 1, "distances_Å": {"Hf–C": [2.514, 2.517, 2.517, 2.521, 2.53]}, "Hirshfeld_charge_e": -0.03}, {"part": "MeCp", "count": 1, "distances_Å": {"Hf–C": [2.502, 2.53, 2.531, 2.536, 2.546]}, "Hirshfeld_charge_e": -0.05}, {"part": "Me", "count": 1, "distances_Å": {"Hf–C": 2.266}, "Hirshfeld_charge_e": -0.25}, {"part": "OMe", "count": 1, "distances_Å": {"Hf–O": 1.948}, "Hirshfeld_charge_e": -0.23}], "angles_degrees": {"C–Hf–MeCp": [104, 105], "C–Hf–O": [97], "MeCp–Hf–MeCp": [129], "MeCp–Hf–O": [107, 109]}, "zero_point_energy_eV": 8.261, "atoms_Å": "Hf 0.000 0.000 0.000; C 2.439 -0.602 0.098; C 1.765 -1.541 0.919; C 1.911 -1.681 2.410; C 0.950 -2.334 0.064; C 1.120 -1.883 -1.265; C 2.034 -0.802 -1.247; H 3.145 0.149 0.451; H 0.979 -2.035 2.873; H 2.177 -0.719 2.875; H 2.706 -2.403 2.659; H 0.287 -3.137 0.387; H 0.620 -2.282 -2.146; H 2.366 -0.229 -2.113; C 0.987 2.066 1.009; C -0.389 2.121 1.355; C -0.964 2.021 2.738; C -1.117 2.266 0.152; C -0.195 2.351 -0.931; C 1.105 2.240 -0.401; H 1.810 1.960 1.717; H -0.312 1.428 3.397; H -1.950 1.538 2.716; H -1.077 3.023 3.183; H -2.204 2.286 0.069; H -0.456 2.464 -1.982; H 2.034 2.263 -0.970; C -1.358 -0.328 -1.784; H -1.694 -1.379 -1.821; H -0.886 -0.106 -2.758; H -2.264 0.298 -1.711; C -1.753 -1.643 2.212; O -1.207 -0.691 1.364; H -1.270 -2.633 2.092; H -2.832 -1.773 2.011; H -1.642 -1.341 3.271"}}, {"species": "Hf(MeCp)2Me(OMe)⁺", "spin": "doublet", "⟨S²⟩_in_ωB97M-V": 0.75, "starts_relaxed": {"by the learned potential": 33, "by DFT": 3}, "in_ωB97X-D3(BJ)": {"parts": [{"part": "Hf", "count": 1, "Hirshfeld_charge_e": 0.62, "Hirshfeld_spin": 0.16}, {"part": "MeCp", "count": 1, "distances_Å": {"Hf–C": [2.453, 2.474, 2.481, 2.486, 2.494]}, "Hirshfeld_charge_e": 0.15, "Hirshfeld_spin": 0.02}, {"part": "MeCp", "count": 1, "distances_Å": {"Hf–C": [2.445, 2.485, 2.497, 2.501, 2.502]}, "Hirshfeld_charge_e": 0.14, "Hirshfeld_spin": 0.01}, {"part": "Me", "count": 1, "distances_Å": {"Hf–C": 2.667}, "Hirshfeld_charge_e": 0.23, "Hirshfeld_spin": 0.8}, {"part": "OMe", "count": 1, "distances_Å": {"Hf–O": 1.914}, "Hirshfeld_charge_e": -0.15, "Hirshfeld_spin": 0.01}], "angles_degrees": {"C–Hf–MeCp": [104, 105], "C–Hf–O": [85], "MeCp–Hf–MeCp": [132], "MeCp–Hf–O": [110, 111]}, "zero_point_energy_eV": 8.202, "atoms_Å": "Hf 0.000 0.000 0.000; C 2.325 -0.780 0.018; C 1.558 -1.821 0.616; C 1.658 -2.289 2.041; C 0.712 -2.349 -0.395; C 0.964 -1.648 -1.605; C 1.965 -0.679 -1.354; H 3.090 -0.191 0.525; H 0.726 -2.765 2.375; H 1.891 -1.459 2.725; H 2.466 -3.031 2.135; H -0.010 -3.155 -0.258; H 0.498 -1.848 -2.571; H 2.399 0.002 -2.086; C 0.961 1.911 1.185; C -0.443 2.010 1.421; C -1.135 1.877 2.746; C -1.057 2.243 0.171; C -0.036 2.355 -0.828; C 1.208 2.183 -0.194; H 1.720 1.753 1.953; H -0.586 1.204 3.420; H -2.155 1.488 2.622; H -1.200 2.862 3.232; H -2.130 2.364 0.013; H -0.191 2.580 -1.885; H 2.186 2.224 -0.672; C -1.871 -0.267 -1.882; H -2.000 -1.352 -1.903; H -1.282 0.210 -2.674; H -2.606 0.329 -1.335; C -1.997 -1.725 1.937; O -1.307 -0.783 1.159; H -3.082 -1.635 1.762; H -1.804 -1.549 3.008; H -1.686 -2.754 1.684"}}, {"species": "Hf(MeCp)2Me(OMe)⁻", "spin": "doublet", "⟨S²⟩_in_ωB97M-V": 0.75, "starts_relaxed": {"by the learned potential": 33, "by DFT": 3}, "in_ωB97X-D3(BJ)": {"parts": [{"part": "Hf", "count": 1, "Hirshfeld_charge_e": 0.48, "Hirshfeld_spin": 0.46}, {"part": "MeCp", "count": 1, "distances_Å": {"Hf–C": [2.444, 2.454, 2.511, 2.541, 2.593]}, "Hirshfeld_charge_e": -0.39, "Hirshfeld_spin": 0.23}, {"part": "MeCp", "count": 1, "distances_Å": {"Hf–C": [2.443, 2.478, 2.486, 2.553, 2.563]}, "Hirshfeld_charge_e": -0.39, "Hirshfeld_spin": 0.22}, {"part": "Me", "count": 1, "distances_Å": {"Hf–C": 2.347}, "Hirshfeld_charge_e": -0.35, "Hirshfeld_spin": 0.04}, {"part": "OMe", "count": 1, "distances_Å": {"Hf–O": 2.089}, "Hirshfeld_charge_e": -0.36, "Hirshfeld_spin": 0.05}], "angles_degrees": {"C–Hf–MeCp": [104, 107], "C–Hf–O": [87], "MeCp–Hf–MeCp": [135], "MeCp–Hf–O": [106, 107]}, "zero_point_energy_eV": 8.124, "atoms_Å": "Hf 0.000 0.000 0.000; C -0.437 0.367 -2.445; C 0.384 1.475 -2.098; C -0.039 2.916 -2.126; C 1.634 0.977 -1.683; C 1.628 -0.453 -1.780; C 0.341 -0.826 -2.275; H -1.460 0.427 -2.820; H -0.185 3.265 -3.163; H 0.722 3.557 -1.654; H -0.978 3.045 -1.567; H 2.456 1.587 -1.307; H 2.473 -1.113 -1.587; H 0.030 -1.834 -2.543; C -0.322 -1.501 2.040; C -1.569 -0.885 1.823; C -2.262 0.074 2.748; C -2.043 -1.294 0.540; C -1.074 -2.194 -0.013; C 0.007 -2.312 0.914; H 0.314 -1.334 2.910; H -1.588 0.389 3.560; H -2.566 0.976 2.195; H -3.157 -0.386 3.205; H -2.998 -1.012 0.096; H -1.182 -2.744 -0.946; H 0.898 -2.931 0.805; C 1.744 0.629 1.439; H 2.501 -0.171 1.568; H 2.286 1.528 1.087; H 1.368 0.879 2.451; C -0.509 2.856 1.285; O -0.956 1.774 0.551; H -1.210 3.718 1.198; H -0.414 2.633 2.372; H 0.490 3.223 0.961"}}], "notes_on_the_results": {"doubts": ["The methods disagree on the spin of MeCp⁺: the singlet is lower in ωB97M-V, by up to 0.04 eV. The relaxed MeCp⁺ is taken as the triplet in every method.", "Hf(MeCp)2Me(OMe)⁻ holds its electron so weakly that more diffuse functions might bind it markedly more."]}, "run_times": ["ωB97X-D3(BJ) relaxations of a neutral species, with its vibrations, and its single points in four functionals and with spin–orbit coupling, and its ions at that structure, its Hartree–Fock orbitals and its dipole in small fields, in PySCF, 2 runs (32 to 36 atoms): 2,585 to 2,597 s each on 32 vCPUs (AMD EPYC).", "search over the ions' shapes, conformers and spins, with the learned potential OrbMol-v2, 7 runs (4 to 36 atoms): 24 to 1,212 s each on 4 vCPUs (AMD EPYC).", "ωB97X-D3(BJ) relaxations of a cation, with its vibrations, and its single points in four functionals and with spin–orbit coupling, in PySCF, 2 runs (32 to 36 atoms): 2,862 to 6,599 s each on 32 vCPUs (AMD EPYC).", "ωB97X-D3(BJ) relaxations of an anion, with its vibrations, and its single points in four functionals and with spin–orbit coupling, in PySCF, 2 runs (32 to 36 atoms): 4,496 to 5,777 s each on 32 vCPUs (AMD EPYC).", "ωB97X-D3(BJ) relaxations of a neutral species, with its vibrations, and its single points in four functionals and with spin–orbit coupling, and its ions at that structure, its Hartree–Fock orbitals and its dipole in small fields, in PySCF, 2 runs (23 to 31 atoms): 1,758 to 3,848 s each on 16 vCPUs (AMD EPYC).", "ωB97X-D3(BJ) relaxations of a cation, with its vibrations, and its single points in four functionals and with spin–orbit coupling, in PySCF, 2 runs (23 to 31 atoms): 1,411 to 3,357 s each on 16 vCPUs (AMD EPYC).", "ωB97X-D3(BJ) relaxations of an anion, with its vibrations, and its single points in four functionals and with spin–orbit coupling, in PySCF, 2 runs (23 to 31 atoms): 2,117 to 7,245 s each on 16 vCPUs (AMD EPYC).", "ωB97X-D3(BJ) relaxations of a neutral species, with its vibrations, and its single points in four functionals and with spin–orbit coupling, and its ions at that structure, its Hartree–Fock orbitals and its dipole in small fields, in PySCF, 3 runs (4 to 13 atoms): 35 to 669 s each on 4 vCPUs (AMD EPYC).", "ωB97X-D3(BJ) relaxations of a cation, with its vibrations, and its single points in four functionals and with spin–orbit coupling, in PySCF, 3 runs (4 to 13 atoms): 17 to 481 s each on 4 vCPUs (AMD EPYC).", "ωB97X-D3(BJ) relaxations of an anion, with its vibrations, and its single points in four functionals and with spin–orbit coupling, in PySCF, 3 runs (4 to 13 atoms): 29 to 534 s each on 4 vCPUs (AMD EPYC)."]}